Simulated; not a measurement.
{"step": "Ge–Ge + HF → Ge–F + H–Ge", "site": "a vacancy of O", "place": "0.6 Å into the amorphous GeO₂ from interface 1, Ge(001) under GeO₂", "stack": "GeO₂ on Ge(001)", "series": ["the reactions of one O vacancy (at O181, a vacancy of O) in a stack of GeO₂ on Ge(001), by the reagent", "the step Ge–Ge + HF → Ge–F + H–Ge, at the O vacancy of amorphous GeO₂ in a stack of GeO₂ on Ge(001), by its depth at interface 1, Ge(001) under GeO₂"], "model": "The clean cell has 193 atoms and is 11.4 × 11.4 Å in the plane. It repeats 18 Å of Ge and 11 Å of amorphous GeO₂, with no vacuum. In the plane the Ge has r²SCAN's lattice constant (a = 5.677 Å). The film is one small, fully bonded network of about 3.6 g/cm³, which stands in for the glass. The channel's atoms with one, two and three bonds to O number 4, 4 and 0 at interface 1, and 1, 4 and 3 at interface 2. The cell is one of 48 networks that were annealed by switching bonds under a model of springs, with six H atoms on chosen sorts of site. The learned potential PET-MAD relaxed the lowest, and r²SCAN chose among eight for a low energy, a clean gap, a small field in the channel and a usual density. The cell was aged until 47 anneals and pushes with PET-MAD proposed nothing that r²SCAN put 0.01 eV lower. r²SCAN then relaxed its atoms and its period. A real interface has many local structures, and this is only one.", "method": "Plane-wave PAW DFT in our DFT code, with waves that fade out about a cutoff of 510 eV and end at 561, the one k-point (¼, ¼, ¼) and 0.01 eV of Gaussian smearing. A model of springs sketched routes for this step, with its possible partners and the sides from which they meet. PET-MAD and another learned potential followed those, and proposed 5 routes. The meta-GGA r²SCAN took a single point at each one's top, and relaxed the ends of each, with all atoms free in a fixed lattice. It ran a climbing-image nudged elastic band of five inner images on 2 of them, and the one with about the lowest top is given, with a preference for the named bonds and for low ends. The screened hybrid HSE06 then relaxed that route's ends and band again. The values in the double range-separated hybrid HISS are single points on HSE06's structures. The values in r²SCAN+rVV10 and the GGA RPBE are single points on r²SCAN's structures. The periodic images of each stage's fitted dipole are removed by this study's own model of layered dielectrics. Every functional's start, top and end were solved with a search for lower electronic states. This is one step at one site of one model, and another mechanism can be lower. The energies have no vibrations, tunnelling or temperature.", "known_errors": "Against 10 measured activation energies of H₂'s reaction with dangling bonds and of the H's loss, with zero-point terms, HSE06 was 0.35 eV off on average (16% of their size). That missed our marks, but beat predicting no change between like cases. The others' mean misses were: HISS 0.36 eV (17%), r²SCAN 0.39 eV (18%). At the Si and Ge of a channel, its barriers counted from H₂ in the gas were on average 0.33 eV too low (21%), and its energies to free an H atom 0.48 eV too high (18%). Some of the measured barriers count from H₂ dissolved in the oxide, which could move that first error by 0.1 eV (6%) either way. Those are all in Si, SiGe, SiC or SiO₂, and no other material's, passivant's or step's energy was checked. In 162 cases drawn at random, a wider search from another seed found a top over 0.1 eV lower in r²SCAN for 11, by up to 1.05 eV (65% of its barrier). In 124 cases, VASP's r²SCAN barrier on the same structures differed by 0.01 eV on average (0.9%). A site alone was relaxed once from the clean stack's structure, with no search for lower forms. ", "notes": ["In HSE06 and r²SCAN the step between the relaxed ends differs from its name, as Ge121–O186 also forms and Ge125–O167 also forms.", "In HSE06 and r²SCAN an atom over 5 Å away moves by over 0.4 Å between the ends, so the energies may include a change in the stack itself.", "In r²SCAN another route's end, with the products placed otherwise, lies 0.11 eV under this one's, so the barrier from there is that much higher."], "conventions": "The reaction energy is the end's less the start's. Each is this route's own local minimum, with the reactants or the products side by side, and their lowest form can lie well under it. Atoms keep their numbers in the clean stack, but for added ones and the site's own H, which follow those, and z runs across the layers. Each near atom is given in one periodic image, so a bond may cross the cell's edge. An IAO charge is an atom's charge in our DFT code's intrinsic atomic orbitals.", "bonds_in_HSE06": {"broken": ["Ge95–Ge121", "F194–H195"], "formed": ["Ge95–F194", "Ge121–O186", "Ge121–H195", "Ge125–O167"]}, "barrier_eV": {"HSE06": 1.0, "HISS": 1.18, "r²SCAN": 0.94, "r²SCAN+rVV10": 0.96, "RPBE": 0.72}, "reverse_barrier_eV": {"HSE06": 1.72, "HISS": 2.06, "r²SCAN": 1.65, "r²SCAN+rVV10": 1.61, "RPBE": 1.16}, "reaction_energy_eV": {"HSE06": -0.72, "HISS": -0.88, "r²SCAN": -0.7, "r²SCAN+rVV10": -0.65, "RPBE": -0.44}, "eV over the neutral site alone and HF in the gas": {"start": {"HSE06": -0.16, "HISS": -0.16, "r²SCAN": -0.43, "r²SCAN+rVV10": -0.61, "RPBE": 0.1}, "top": {"HSE06": 0.84, "HISS": 1.02, "r²SCAN": 0.51, "r²SCAN+rVV10": 0.34, "RPBE": 0.83}, "end": {"HSE06": -0.89, "HISS": -1.04, "r²SCAN": -1.14, "r²SCAN+rVV10": -1.27, "RPBE": -0.34}}, "agreement_of_the_functionals": {"spread_of_the_barrier": "0.46 eV, or 46% of HSE06's barrier", "all_give_the_reaction_energy_one_sign": true}, "paths": {"HSE06": {"distance_along_it_angstrom": [0.0, 1.68, 2.45, 3.98, 5.56, 7.69, 10.04], "uncorrected_energy_eV": [0.0, 0.35, 0.37, 0.74, 1.04, -0.36, -0.72], "lengths_angstrom": {"Ge95–Ge121": [2.71, 2.71, 2.78, 3.12, 3.96, 4.6, 4.63], "Ge95–F194": [3.31, 3.15, 3.09, 3.16, 2.84, 1.76, 1.75], "Ge121–O186": [3.53, 3.53, 3.48, 3.26, 3.01, 2.4, 1.87], "Ge121–H195": [3.45, 2.77, 2.65, 2.37, 2.12, 1.5, 1.51], "Ge125–O167": [3.28, 3.35, 3.26, 2.79, 2.14, 2.1, 1.84], "F194–H195": [0.96, 0.93, 0.95, 0.94, 0.97, 1.84, 2.34]}}, "r²SCAN": {"distance_along_it_angstrom": [0.0, 1.94, 3.61, 5.63, 7.06, 8.82, 10.26], "uncorrected_energy_eV": [0.0, 0.36, 0.53, 0.98, -0.16, -0.56, -0.71], "lengths_angstrom": {"Ge95–Ge121": [2.73, 2.75, 3.04, 3.99, 4.36, 4.77, 4.61], "Ge95–F194": [3.3, 3.17, 3.1, 2.75, 1.8, 1.76, 1.76], "Ge121–O186": [3.5, 3.49, 3.27, 2.97, 2.73, 1.95, 1.88], "Ge121–H195": [3.45, 2.69, 2.59, 2.08, 1.5, 1.51, 1.51], "Ge125–O167": [3.25, 3.34, 2.81, 2.13, 2.24, 1.91, 1.85], "F194–H195": [0.97, 0.94, 0.94, 0.98, 1.72, 2.06, 2.35]}}}, "hydrogen's_vibrations_in_r²SCAN": {"moving_atoms_with_all_others_held": ["H195"], "harmonic_modes_per_cm": {"start": [756, 942, 3037], "top": [611, 796, 2686], "end": [588, 948, 2180]}, "note": "The top's unstable mode needs atoms that are held here, so it isn't among these, and the top's zero-point term keeps a mode too many.", "zero_point_energy_to_add_eV": {"barrier": {"H": -0.04, "D": -0.028}, "reverse_barrier": {"H": 0.023, "D": 0.017}, "reaction_energy": {"H": -0.063, "D": -0.045}}}, "rates": {"about": "Estimates as (kT/h) exp(−barrier/kT), with any zero-point term above, and with no entropy or tunnelling. They are for atoms that already lie as at that end, so the supply of a reactant isn't in them. A barrier under 0.15 eV has none, nor has a path with no top between its ends, or an end that is held or that lies over a dip. The isotope ratio is from the harmonic partition functions of the modes above. An error of 0.1 eV is a factor of 18 at 125 °C, and of 6 at 400 °C.", "forward at 125 °C": {"log10_per_second": {"HSE06": 0.8, "HISS": -1.5, "r²SCAN": 1.5, "r²SCAN+rVV10": 1.3, "RPBE": 4.3}, "spread_in_decades": 5.8, "rate_over_that_with_D_for_every_moving_H": 1.3}, "forward at 400 °C": {"log10_per_second": {"HSE06": 6.0, "HISS": 4.6, "r²SCAN": 6.4, "r²SCAN+rVV10": 6.3, "RPBE": 8.1}, "spread_in_decades": 3.5, "rate_over_that_with_D_for_every_moving_H": 1.2}, "reverse at 125 °C": {"log10_per_second": {"HSE06": -9.1, "HISS": -13.4, "r²SCAN": -8.3, "r²SCAN+rVV10": -7.8, "RPBE": -2.1}, "spread_in_decades": 11.3, "rate_over_that_with_D_for_every_moving_H": 0.8}, "reverse at 400 °C": {"log10_per_second": {"HSE06": 0.1, "HISS": -2.4, "r²SCAN": 0.6, "r²SCAN+rVV10": 0.9, "RPBE": 4.3}, "spread_in_decades": 6.7, "rate_over_that_with_D_for_every_moving_H": 0.9}}, "electrons_in_HSE06": {"gap of Ge, eV": 0.67, "start": {"iao_charges": {"F194": -0.51, "H195": 0.45, "Ge121": 1.25, "Ge95": 0.48}}, "top": {"iao_charges": {"F194": -0.5, "H195": 0.37, "Ge121": 0.91, "Ge95": 0.73}, "localised orbitals over the valence edge of Ge": [{"eV": -1.4, "spin": "both", "filling": 1.0, "largest_shares": {"Ge121": 0.13, "O183": 0.06, "H195": 0.06, "O185": 0.05}}, {"eV": 0.7, "spin": "both", "filling": 0.0, "largest_shares": {"Ge95": 0.31, "Ge84": 0.07, "Ge85": 0.05}}]}, "end": {"iao_charges": {"F194": -0.54, "H195": -0.09, "Ge121": 1.39, "Ge95": 0.97}}}, "ends_in_HSE06": {"start": [{"atom": "F194", "bonds_angstrom": {"H195": 0.959}}, {"atom": "H195", "bonds_angstrom": {"F194": 0.959}}, {"atom": "Ge121", "bonds_angstrom": {"O183": 1.766, "O167": 1.785, "O185": 1.801, "Ge95": 2.705}, "bond_angles_degrees": [96.1, 102.9, 105.0, 105.5, 110.5, 133.4]}, {"atom": "Ge95", "bonds_angstrom": {"O170": 1.797, "Ge84": 2.478, "Ge85": 2.513, "Ge121": 2.705}, "bond_angles_degrees": [99.6, 101.9, 107.8, 107.8, 107.8, 128.2]}], "end": [{"atom": "F194", "bonds_angstrom": {"Ge95": 1.751}}, {"atom": "H195", "bonds_angstrom": {"Ge121": 1.507}}, {"atom": "Ge121", "bonds_angstrom": {"H195": 1.507, "O185": 1.766, "O183": 1.777, "O186": 1.866, "O167": 2.207}}, {"atom": "Ge95", "bonds_angstrom": {"F194": 1.751, "O170": 1.761, "Ge85": 2.411, "Ge84": 2.417}, "bond_angles_degrees": [105.3, 106.1, 106.9, 107.2, 108.3, 122.2]}]}, "near_atoms_in_HSE06_angstrom": {"start": {"H195": [1.77, -1.1, 0.73], "F194": [1.35, -0.64, 0.0], "Ge121": [-1.15, 0.7, 1.07], "O164": [-0.85, -2.48, 1.21], "O150": [0.91, 2.43, -0.25], "Ge95": [-1.74, -0.7, -1.17], "O185": [0.38, 1.04, 1.95], "Ge122": [1.64, 2.01, 1.27], "O167": [-1.94, -0.21, 2.4], "O156": [3.19, 1.19, 1.04], "O183": [-1.95, 2.27, 1.04], "Ge119": [-2.07, -1.93, 2.37], "Ge127": [0.67, -3.32, 1.48], "Ge85": [-0.17, -2.0, -2.64], "O165": [2.97, -2.49, -1.13], "O170": [-2.96, -1.94, -0.74], "Ge88": [2.75, 0.66, -2.79], "O187": [2.03, -2.24, 1.84], "Ge94": [1.53, -3.39, -1.56], "O182": [1.01, -4.12, -0.01], "Ge91": [3.94, -1.04, -1.46], "Ge84": [-3.12, 0.75, -2.63], "O144": [-3.74, -2.23, 2.06], "H99": [4.45, -0.63, -0.1], "Ge97": [-2.77, 3.41, -0.02], "O186": [-1.8, 2.1, 4.25], "Ge92": [-4.56, 2.15, -1.09], "Ge117": [3.43, -2.41, 2.92], "Ge125": [-1.37, 0.87, 5.44], "Ge90": [-4.06, -3.18, -1.4], "O145": [-5.42, 1.21, 0.22], "Ge77": [-1.54, -3.49, -4.12], "Ge76": [-4.4, -0.64, -4.22], "Ge124": [-3.06, 3.18, 4.86], "O172": [-3.97, 3.9, 3.57]}, "top, those over 0.1 Å from the start": {"H195": [0.0, 0.0, 0.0], "F194": [0.61, -0.3, -0.69], "Ge121": [-1.04, 1.04, 1.53], "O164": [-0.5, -2.05, 1.46], "O150": [0.92, 2.62, -0.05], "Ge95": [-1.94, -0.98, -1.75], "O185": [0.46, 1.62, 2.42], "Ge122": [1.71, 2.33, 1.49], "O167": [-1.59, -0.02, 3.08], "O156": [3.12, 1.34, 1.09], "O183": [-2.06, 2.53, 1.45], "Ge119": [-1.79, -1.71, 2.62], "Ge127": [0.88, -3.15, 1.55], "Ge85": [-0.19, -2.21, -2.89], "O165": [2.7, -2.35, -1.12], "O170": [-3.0, -2.12, -1.0], "Ge88": [2.65, 0.69, -2.7], "O187": [2.44, -2.42, 1.73], "Ge94": [1.42, -3.45, -1.53], "O182": [0.83, -4.01, 0.04], "Ge91": [3.81, -1.02, -1.39], "Ge84": [-3.25, 0.86, -2.65], "O144": [-3.36, -1.93, 1.89], "H99": [4.32, -0.68, -0.01], "Ge97": [-2.82, 3.51, 0.21], "O186": [-1.89, 2.23, 4.16], "Ge92": [-4.58, 2.19, -0.93], "Ge117": [3.65, -2.38, 2.99], "Ge125": [-1.46, 0.77, 5.06], "Ge90": [-4.25, -3.34, -1.4], "O145": [-5.48, 1.13, 0.23], "Ge77": [-1.69, -3.65, -4.21], "Ge76": [-4.5, -0.71, -4.18], "Ge124": [-3.06, 3.28, 4.92], "O172": [-3.98, 4.15, 3.72]}, "end, those over 0.1 Å from the start": {"H195": [-2.31, 0.66, 1.45], "F194": [-1.02, -0.04, -0.38], "Ge121": [-1.41, 1.58, 2.23], "O164": [-0.37, -2.06, 1.57], "O150": [0.86, 2.51, -0.12], "Ge95": [-1.86, -0.87, -1.67], "O185": [0.35, 1.56, 2.4], "Ge122": [1.6, 2.26, 1.43], "O167": [-1.37, -0.26, 3.45], "O156": [3.04, 1.26, 1.17], "O183": [-1.78, 3.13, 1.45], "Ge119": [-1.64, -1.84, 2.75], "Ge127": [0.98, -3.19, 1.52], "Ge85": [-0.25, -2.14, -2.93], "O165": [2.45, -2.06, -1.1], "O170": [-2.93, -2.03, -0.89], "Ge88": [2.65, 0.75, -2.77], "O187": [2.58, -2.53, 1.71], "Ge94": [1.38, -3.35, -1.58], "O182": [0.84, -3.97, -0.02], "Ge91": [3.79, -0.96, -1.43], "Ge84": [-3.25, 0.82, -2.7], "O144": [-3.24, -1.93, 2.04], "H99": [4.32, -0.62, -0.06], "Ge97": [-2.82, 3.66, 0.13], "O186": [-1.88, 2.0, 3.99], "Ge92": [-4.54, 2.17, -0.94], "Ge117": [3.72, -2.41, 3.02], "Ge125": [-1.35, 0.44, 5.15], "Ge90": [-4.18, -3.2, -1.36], "Ge77": [-1.7, -3.56, -4.27], "Ge76": [-4.57, -0.64, -4.21], "O172": [-3.9, 4.04, 3.56]}}, "other_routes_in_r²SCAN": ["Its top lies 0.08 eV over the given one's, and in it Ge121–O186 also forms and Ge125–O167 also forms."], "run_times": ["r²SCAN relaxation in our DFT code (193 atoms): 119 s on 16 vCPUs (AMD EPYC).", "r²SCAN single point with a search for lower states in our DFT code, 5 runs (192 to 194 atoms): 159 to 681 s each on 16 vCPUs (AMD EPYC, Intel Xeon).", "sketches of the reaction's routes from a model of springs: 5 s on 2 vCPUs (Intel Xeon).", "searches for saddles and their ends with a learned potential, and not DFT (194 atoms): 32 s on one shared H100.", "r²SCAN single point in our DFT code, 5 runs (194 atoms): 51 to 159 s each on 16 vCPUs (AMD EPYC, Intel Xeon).", "r²SCAN relaxation of a reaction's end in our DFT code, 11 runs (192 to 194 atoms): 109 to 454 s each on 16 vCPUs (AMD EPYC, AMD EPYC 9755, Intel Xeon).", "search of the reaction's routes with the learned potential PET-MAD (194 atoms): 942 s on 16 vCPUs (AMD EPYC).", "r²SCAN elastic band in our DFT code, 2 runs (194 atoms): 1,839 to 1,930 s each on 32 vCPUs (AMD EPYC, AMD EPYC 9755).", "HSE06 relaxation in our DFT code (193 atoms): 317 s on 32 vCPUs (AMD EPYC).", "HSE06 single point with a search for lower states in our DFT code (193 atoms): 48 s on one H200.", "HSE06 relaxation of a reaction's end in our DFT code (194 atoms): 274 s on 32 vCPUs (AMD EPYC).", "HSE06 relaxation of a reaction's end in our DFT code, 2 runs (192 to 194 atoms): 18 to 19 s each on one H100.", "HSE06 elastic band in our DFT code (194 atoms): 172 s on one H100.", "HSE06 single point with a search for lower states in our DFT code, 3 runs (194 atoms): 959 to 2,932 s each on 32 vCPUs (Intel Xeon).", "HSE06 single point with a search for lower states in our DFT code (192 atoms): 43 s on one H100.", "HISS single point with a search for lower states in our DFT code, 3 runs (194 atoms): 1,428 to 3,171 s each on 32 vCPUs (AMD EPYC 9755, Intel Xeon).", "HISS single point with a search for lower states in our DFT code (193 atoms): 60 s on one H200.", "HISS single point with a search for lower states in our DFT code (192 atoms): 57 s on one H100.", "RPBE single point with a search for lower states in our DFT code, 5 runs (192 to 194 atoms): 122 to 343 s each on 16 vCPUs (AMD EPYC, Intel Xeon).", "r²SCAN+rVV10 single point with a search for lower states in our DFT code, 5 runs (192 to 194 atoms): 217 to 545 s each on 16 vCPUs (AMD EPYC, Intel Xeon).", "r²SCAN displacements of hydrogen in our DFT code, 3 runs (194 atoms): 572 to 752 s each on 16 vCPUs (AMD EPYC 9755, Intel Xeon)."]}